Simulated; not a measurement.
{"material": "Fm-3m Pd(111) on Pm-3n Nb₃Pt(111)", "family": "joints between two conductors", "design": {"substrate": "Nb3Pt", "film": "Pd", "fit": 1}, "method": "One abrupt interface between two stoichiometric slabs in vacuum, at 0 K, with the film strained to the substrate. Indices are on the axes of each space group's standard setting. Each crystal was relaxed beforehand in r²SCAN+rVV10 in VASP. The learned potential PET-MAD ranked its faces and endings, and with D3 chose the arrangement, and but for magnetic metals and some other magnets set the film's thinning and inner displacements and each slab's far face, which DFT holds as they are. r²SCAN+rVV10 in our DFT code (PAW, 480 eV, dipole correction) relaxed up to 6 Å on each side of the interface, and the same atoms of each slab alone, for up to three pairs of endings. The values are those of the pair with the highest work of separation less the cost of its two cuts, which is the potential's less what the bare slabs gain in DFT.", "check_against_measurements": {"summary": "The works were compared with published values for 30 pairs. The 6 pairs of solid elements, whose values rest on estimated surface energies, were 0.27 J/m² off (root mean square), but the 24 of a metal on a carbide, nitride or boride, mostly measured as liquid drops and then raised by 28% (the median by which the solid metals' calculated surface energies exceed their liquids' measured surface tensions), were 1.3 J/m² too high on average, and their differences hardly beat predicting none (1.15 against 1.26 J/m²). The work functions of 41 faces, nearly all of elements, were 0.31 eV off, and 0.11 eV too low on average. Works between other compounds, and the distance, are unchecked. About a fifth of the library was added after this comparison: most of its magnets, ordered alloys and semimetals, every crystal of over 24 atoms, and those with Pr, Nd or a noble gas.", "properties": {"work of separation": {"bar": "missed, with an error in a change of 1.18 J/m², against a bar of 0.45 and 1.44 for predicting no change", "least_change_taken_as_resolved": "1.45 J/m²"}, "contact potential": {"bar": "missed, with an error in a change of 0.41 eV, against a bar of 0.30 and 0.82 for predicting no change", "least_change_taken_as_resolved": "0.45 eV"}}}, "warnings": ["Nothing tests how far the two crystals would react in time, or whether this interface could be grown. Other faces, endings or oxygen contents can give very different values."], "caution": "Some of these results are doubtful; see the notes after them.", "substrate": {"formula": "Nb3Pt", "space_group": "Pm-3n", "lattice_lengths_A": [5.159, 5.159, 5.159], "face": "(111)", "cells_in_the_ending": 1, "outer_planes_before_relaxing": "Nb₃, Pt at 0.7 Å, Nb₃ at 1.5 Å, Pt at 2.2 Å", "on_the_relaxed_bare_face": "each element's outermost atom lies at a depth of 0.0 Å for Nb and 0.6 Å for Pt", "bare_work_function_eV": 3.91}, "film": {"formula": "Pd", "space_group": "Fm-3m", "lattice_lengths_A": [3.897, 3.897, 3.897], "face": "(111)", "cells_in_the_ending": 1, "outer_planes_before_relaxing": "Pd, Pd at 2.3 Å", "note": "The lattice lengths are the unstrained crystal's, and the bare levels the strained film's.", "bare_work_function_eV": 5.33}, "fit": "7 cells of Pd(111) on 1 of Nb₃Pt(111), with [12-3] along [10-1], in 46.1 Å² and 74 atoms; the film is strained by +0.1% and +0.1% in the plane and +0.1% along its normal", "values": {"work_of_separation_J_per_m2": 4.73, "shortest_distance_across_A": 2.51, "contact_potential_eV": 1.42}, "standard_errors": {}, "definitions": {"work_of_separation_J_per_m2": "The energy to part the interface into two relaxed slabs, with the film still strained.", "shortest_distance_across_A": "The shortest distance between an atom of the substrate and one of the film.", "contact_potential_eV": "The film's work function less the substrate's, on the bare faces that join."}, "search": ["the learned potential PET-MAD, with D3's dispersion, relaxed 64 placings of 2 pairs of endings, and has a work of separation of 5.10 J/m² for this one", "Nb₃Pt ends, before relaxing and in one cell of its face, in Nb₃, Pt at 0.7 Å, Nb₃ at 1.5 Å, Pt at 2.2 Å"], "other_endings": ["in the same DFT with Nb₃Pt ending in Pt, Nb₃ at 0.7 Å, Pt at 1.5 Å, Nb₃ at 2.2 Å, which ranks 0.21 J/m² behind: contact potential +1.32 eV and work of separation 4.54 J/m², with a bare work function of 4.01 eV for Nb₃Pt and Pd–Nb nearest across (its joined cell's furthest atom, of Pd, moved 0.95 Å)"], "bonding": "shortest distance across 2.51 Å (Pd–Nb, the film's atom first); contacts within 1.17 times their covalent radii and 0.7 Å of both atoms' shortest: Pd–Nb 32.5 per nm² at 2.51–3.12 Å, Pd–Pt 6.5 per nm² at 3.06–3.07 Å", "structure": {"cell_A": [[7.296, 0.0, 0.0], [-3.648, 6.319, 0.0], [0.0, 0.0, 38.4]], "symbols": "Pt Nb Nb Nb Pt Nb Nb Nb Pt Nb Nb Nb Pt Nb Nb Nb Pt Nb Nb Nb Pt Nb Nb Nb Pt Nb Nb Nb Pt Nb Nb Nb Pd Pd Pd Pd Pd Pd Pd Pd Pd Pd Pd Pd Pd Pd Pd Pd Pd Pd Pd Pd Pd Pd Pd Pd Pd Pd Pd Pd Pd Pd Pd Pd Pd Pd Pd Pd Pd Pd Pd Pd Pd Pd", "substrate_atoms": 32, "positions_from_the_learned_potential_A": [[-0.01, 4.21, 7.34], [2.9, 4.7, 7.82], [1.77, 0.17, 7.82], [6.26, 1.46, 7.82], [3.65, 2.11, 8.54], [1.02, 5.79, 9.19], [-1.88, 4.31, 9.2], [0.85, 2.54, 9.19], [0.0, 0.0, 10.08], [2.77, 0.5, 10.67], [5.48, 2.15, 10.67], [2.69, 3.68, 10.67], [-0.0, 4.21, 11.41], [0.92, 1.59, 12.18], [5.45, 0.0, 12.18], [4.56, 4.72, 12.18], [3.65, 2.11, 12.89], [-0.92, 2.61, 13.64], [1.84, 4.21, 13.64], [-0.93, 5.81, 13.64], [3.65, 6.32, 14.37], [4.53, 3.71, 15.12], [1.81, 2.06, 15.12], [4.6, 0.53, 15.13], [-0.0, 4.21, 15.7], [2.77, 4.82, 16.7], [-1.91, 6.31, 16.69], [-0.87, 1.5, 16.71], [3.65, 2.1, 17.25], [0.68, 5.86, 17.87], [-1.78, 3.99, 17.87], [1.09, 2.79, 17.87], [5.23, 2.4, 31.06], [-1.55, 3.9, 28.8], [-1.03, 5.4, 26.58], [5.23, 2.39, 24.35], [-1.56, 3.89, 22.12], [-0.5, 2.66, 19.88], [3.14, 0.59, 31.06], [3.66, 2.1, 28.8], [4.18, 3.6, 26.58], [3.14, 0.59, 24.35], [3.66, 2.09, 22.13], [4.79, 1.0, 19.83], [2.62, 3.3, 31.06], [3.14, 4.81, 28.8], [-3.64, 6.31, 26.58], [2.62, 3.3, 24.35], [3.15, 4.83, 22.09], [4.05, 3.62, 19.84], [-2.59, 5.1, 31.06], [1.58, 0.29, 28.8], [2.1, 1.79, 26.58], [-2.59, 5.11, 24.35], [1.55, 0.29, 22.09], [-1.07, 5.41, 19.89], [0.54, 1.49, 31.06], [1.06, 3.0, 28.8], [1.58, 4.5, 26.58], [0.53, 1.49, 24.35], [1.06, 2.99, 22.11], [2.15, 1.67, 19.82], [0.01, 4.2, 31.06], [0.53, 5.71, 28.8], [4.7, 0.89, 26.58], [0.01, 4.2, 24.35], [0.53, 5.71, 22.12], [1.61, 4.53, 19.88], [2.1, 6.01, 31.06], [6.27, 1.19, 28.8], [-0.51, 2.7, 26.58], [2.1, 6.0, 24.35], [6.28, 1.17, 22.09], [-3.64, 6.31, 18.86]], "relaxed_positions_A": [[-0.01, 4.21, 7.34], [2.9, 4.7, 7.82], [1.77, 0.17, 7.82], [6.26, 1.46, 7.82], [3.65, 2.11, 8.54], [1.02, 5.79, 9.19], [-1.88, 4.31, 9.2], [0.85, 2.54, 9.19], [0.0, 0.0, 10.08], [2.77, 0.5, 10.67], [5.48, 2.15, 10.67], [2.69, 3.68, 10.67], [-0.0, 4.21, 11.41], [0.92, 1.59, 12.18], [5.45, 0.0, 12.18], [4.56, 4.72, 12.18], [3.65, 2.11, 12.89], [-0.93, 2.61, 13.65], [1.86, 4.21, 13.66], [-0.92, 5.82, 13.65], [3.65, 6.32, 14.39], [4.56, 3.69, 15.16], [1.82, 2.1, 15.16], [4.57, 0.52, 15.16], [0.0, 4.21, 15.74], [2.74, 4.76, 16.65], [-1.84, 6.31, 16.64], [-0.9, 1.56, 16.65], [3.65, 2.1, 17.33], [0.68, 5.8, 18.01], [-1.73, 4.01, 18.01], [1.04, 2.82, 18.0], [5.23, 2.4, 31.22], [-1.55, 3.91, 28.96], [-1.03, 5.41, 26.74], [5.23, 2.39, 24.49], [-1.56, 3.9, 22.26], [-0.5, 2.66, 20.02], [3.14, 0.6, 31.22], [3.66, 2.1, 28.96], [4.18, 3.6, 26.74], [3.13, 0.59, 24.49], [3.66, 2.1, 22.26], [4.78, 0.99, 19.96], [2.62, 3.3, 31.22], [3.14, 4.81, 28.96], [-3.63, 6.31, 26.74], [2.62, 3.31, 24.49], [3.16, 4.84, 22.22], [4.05, 3.62, 19.96], [-2.59, 5.11, 31.22], [1.58, 0.3, 28.96], [2.1, 1.8, 26.74], [-2.59, 5.11, 24.5], [1.54, 0.3, 22.23], [-1.08, 5.42, 20.03], [0.54, 1.5, 31.22], [1.06, 3.01, 28.96], [1.58, 4.51, 26.74], [0.53, 1.5, 24.49], [1.07, 3.0, 22.25], [2.13, 1.68, 19.95], [0.02, 4.21, 31.22], [0.54, 5.71, 28.96], [4.71, 0.9, 26.74], [0.02, 4.2, 24.5], [0.53, 5.72, 22.26], [1.6, 4.54, 20.02], [2.1, 6.01, 31.22], [6.27, 1.2, 28.96], [-0.51, 2.7, 26.74], [2.1, 6.01, 24.49], [6.28, 1.16, 22.22], [-3.64, 6.31, 18.77]], "largest_force_eV_per_A": 0.06}, "notes_on_the_results": {"warnings": ["The joined cell has rearranged, moving an atom of Pd in Pd by 1.2 Å, and another search could end elsewhere."]}, "run_times": ["structure search with the learned potential PET-MAD and D3 (74 atoms): 204 s on 16 vCPUs (AMD EPYC).", "r²SCAN+rVV10 relaxation of a slab in our DFT code, 5 runs (32 to 74 atoms): 47 to 1,779 s each on 16 vCPUs (AMD EPYC, Intel Xeon).", "r²SCAN+rVV10 single point of a slab in our DFT code, 5 runs (32 to 74 atoms): 37 to 303 s each on 16 vCPUs (AMD EPYC, Intel Xeon)."]}